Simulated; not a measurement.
{"formula": "BaFe12O19", "space_group": "P6_3/mmc", "property": "relaxed structure and ground state", "method": {"name": "HSEsol", "program": "dft", "in_general": "The crystal is relaxed with density functional theory in a plane-wave PAW code, using HSEsol, a hybrid of PBEsol with a quarter of exact exchange at short range, with spin. DFT starts from a learned potential's guess (PET-MAD or PET-OMat) where that lies near the starting structure, and from the starting structure too where the guess goes far. A few collinear magnetic orders are tried wherever a moment survives, and the relaxation keeps the starting symmetry unless such an order lowers it. All this is at 0 K, for perfectly ordered crystals, without zero-point energy, spin–orbit coupling, a Hubbard U or long-range dispersion forces. Here r²SCAN relaxes each crystal first and searches its magnetic orders. HSEsol then relaxes it again on a coarser k-mesh, and its energy is corrected to the usual mesh by the change that r²SCAN shows between the two. In HSE06, where we tested it, that leaves an error of about 2 meV per atom in an insulator, and up to 20 in a metal. Where both functionals give a crystal no moments and a gap of over 0.15 eV, and r²SCAN shows that the coarser mesh displaces its structure, that is corrected in the same way.", "caveats": ["HSEsol keeps HSE06's screening length, which HSE06's authors chose partly by its agreement with 13 solids' measured band gaps, and this crystal may have been among them."]}, "values": {"volume_Å3_per_atom": 10.59, "density_g_per_cm3": 5.45, "formation_energy_eV_per_atom": -1.89, "band_gap_eV": 2.57, "least_direct_gap_eV": 3.0, "magnetic_order": "ferrimagnetic", "net_spin_moment_μB_per_formula_unit": 20.0, "largest_atomic_spin_moment_μB": 3.97}, "structure": {"cell": {"a": 5.842, "c": 22.925}, "sites": [["Ba", "2c", "1/3", "2/3", 0.25], ["Fe", "2a", 0, 0, 0], ["Fe", "2b", 0, 0, 0.25], ["Fe", "4f", "1/3", "2/3", 0.5273], ["Fe", "4f", "1/3", "2/3", 0.6904], ["Fe", "12k", 0.1687, 0.3374, 0.1084], ["O", "4e", 0, 0, 0.1512], ["O", "4f", "1/3", "2/3", 0.0548], ["O", "6h", 0.8182, 0.6364, 0.25], ["O", "12k", 0.1569, 0.3138, 0.552], ["O", "12k", 0.4979, -0.0042, 0.1494]], "relaxed_in": "HSEsol", "starting_structure": "a measured one from the Crystallography Open Database", "before_relaxation": {"space_group": "P6_3/mmc", "cell": {"a": 5.865, "c": 23.099}, "sites": [["Ba", "2c", "1/3", "2/3", 0.25], ["Fe", "2a", 0, 0, 0], ["Fe", "2b", 0, 0, 0.25], ["Fe", "4f", "1/3", "2/3", 0.528], ["Fe", "4f", "1/3", "2/3", 0.6897], ["Fe", "12k", 0.1666, 0.3332, 0.1083], ["O", "4e", 0, 0, 0.1519], ["O", "4f", "1/3", "2/3", 0.0555], ["O", "6h", 0.812, 0.624, 0.25], ["O", "12k", 0.159, 0.318, 0.5523], ["O", "12k", 0.5, 0, 0.1493]]}}, "measured": ["Measured at an unlisted temperature: a = 5.865 Å and c = 23.099 Å (Collomb et al., Journal of Magnetism and Magnetic Materials, 1986; COD 1008328). The relaxed volume is 1.5% smaller. In the measured cell, the relaxed fractional coordinates put every atom within 0.07 Å of its measured place."], "notes_on_the_results": {"notes": ["Relaxed BaFe₁₂O₁₉: space group P6_3/mmc, 64 atoms in the primitive cell, 10.59 Å³ per atom, 5.45 g/cm³", "Neighbours: Ba has 12 O (6 at 2.84 and 6 at 2.92 Å) [BaO₁₂ anticuboctahedron]. Fe1, Fe4 and Fe5 have 6 O at 1.91 to 2.10 Å [FeO₆ octahedron, angles 81 to 99°]. Fe2 has 5 O (3 at 1.84 and 2 at 2.27 Å) [distorted FeO₅ trigonal bipyramid]. Fe3 has 4 O (3 at 1.87 and 1 at 1.88 Å) [FeO₄ tetrahedron]. O1 has 4 Fe (3 at 1.97 and 1 at 2.27 Å). O2 and O4 have 4 Fe at 1.87 to 2.10 Å. O3 has 3 Fe (1 at 1.84 and 2 at 2.05 Å) and 2 Ba at 2.92 Å. O5 has 3 Fe (2 at 1.91 and 1 at 1.95 Å) and 1 Ba at 2.84 Å. The shortest Fe–Fe distance is 2.73 Å and Ba–Fe 3.37 Å.", "Formation energy: −1.890 eV per atom, from bcc Ba (space group Im-3m), ferromagnetic bcc Fe (space group Im-3m) and O₂ molecules.", "Magnetism: undecided, since a doubled cell would be over our limit of 80 atoms, and so no order that alternates from cell to cell was tried. The results here are for the lowest order that was found without doubling the cell, which is ferrimagnetic, with a net moment of 20.00 μB per formula unit (μ₀M = 0.688 T). That doubt is from r²SCAN's search. Spins are parallel out to 3.02 Å, and opposed in all of the Fe1–Fe3 pairs at 3.43 Å and in all of the Fe3–Fe5 pairs at 3.46 Å. The moments within atomic spheres, whose radii are about 0.4 of each atom's shortest bond and so grow with it, are Fe1 3.97, Fe2 3.72, Fe3 −3.75, Fe4 −3.91, Fe5 3.90, O1 0.39, O2 0.09, O3 0.03, O4 0.09, O5 0.19 μB. r²SCAN searched the magnetic orders from 87 collinear starts, and its best with opposed spins was then relaxed in HSEsol, as were parallel spins. In HSEsol it lies 242 meV per Fe below them. In r²SCAN itself, the best order with opposed spins lies 346 meV per Fe below parallel spins.", "r²SCAN had relaxed the crystal to 10.79 Å³ per atom.", "Band gap (HSEsol): 2.57 eV, from the top of the valence bands at Γ in the majority spin to the bottom of the conduction bands at Γ in the other. The least direct gap within one spin is 3.00 eV, at a point near k = (0.16, 0, 0). On this structure r²SCAN's gap is 0.88 eV, and its least direct gap within one spin is 1.34 eV. Here k is in the reciprocal axes of the conventional cell."]}, "run_times": {"this_calculation": ["The learned potential PET-OMat, first guess at the structure, which DFT may not use (64 atoms): 13 s on 4 vCPUs (Intel Xeon).", "r²SCAN single point, 93 runs (64 atoms): from 17 s (50 k-points, light settings) to 3.2 min (50 k-points, spin-polarised, light settings) on 16 vCPUs, summing to 93 min.", "r²SCAN single point, 2 runs (64 atoms, 9 k-points, spin-polarised): 32 to 38 s each on 4 vCPUs (AMD EPYC).", "r²SCAN relaxation, 3 runs (64 atoms, 50 k-points, spin-polarised): from 47 s (5 steps) to 3.4 min (8 steps) on 16 vCPUs, summing to 5.3 min.", "HSEsol single point, 4 runs (64 atoms, 9 k-points, spin-polarised): 4.7 to 13 min each on 32 vCPUs (AMD EPYC), summing to 27 min.", "PBEsol+U single point, 2 runs (64 atoms, 9 k-points, spin-polarised): 25 to 28 s each on 4 vCPUs (AMD EPYC).", "HSEsol relaxation, 2 runs (64 atoms, 9 k-points, spin-polarised, 5 steps): 12 to 16 min each on 32 vCPUs (AMD EPYC).", "r²SCAN single point with band energies, 2 runs (64 atoms, 98 k-points, spin-polarised): 48 s (bands at 3 k-points) and 1.9 min (bands at 45 k-points) on 16 vCPUs (AMD EPYC).", "HSEsol single point with band energies (64 atoms, 9 k-points, bands at 2 k-points, spin-polarised): 5.4 min on 32 vCPUs (AMD EPYC).", "Together these used 59 vCPU-hours."]}}